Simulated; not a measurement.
{"formula": "HfCo3Ga2", "space_group": "Cmmm", "property": "altermagnetism and spin splitting", "method": {"name": "r²SCAN", "program": "dft", "known_error": "Its classing of a given order agreed with a second analysis for all 137 antiferromagnets in our tests, so it is as sure as the calculated order and structure."}, "notes": ["The values leave out spin–orbit coupling.", "The remaining notes are on the crystal's structure and ground state.", "r²SCAN puts the magnetic metals Cr, Fe and Co too low in energy beside many of their compounds, so one that has been made can seem unstable, most of all where that element is among its competing phases.", "r²SCAN can give a metal moments that are too large, or that the real one lacks, and can choose the wrong order."], "structure": {"cell": {"a": 4.263, "b": 12.77, "c": 5.773}, "sites": [["Hf", "4i", 0, 0.1595, 0], ["Co", "4k", 0, 0, 0.2715], ["Co", "8n", 0, 0.335, 0.2623], ["Ga", "2b", 0.5, 0, 0], ["Ga", "2c", 0.5, 0, 0.5], ["Ga", "4j", 0, 0.1693, 0.5]], "relaxed_in": "r²SCAN", "starting_structure": "a calculated one from the Alexandria database"}, "values": {"is_altermagnet": false, "largest_spin_moment_within_a_sphere_μB": 1.08}, "ground_state": {"method": "r²SCAN", "program": "dft", "energy_above_hull_meV_per_atom": 63, "magnetic_order": "antiferromagnetic"}, "notes_on_the_results": {"notes": ["In the calculated order, spins are opposed in all of the Co1–Co1 pairs at 2.64 Å and in all of the Co2–Co2 pairs at 2.74 Å. An element's sites are numbered as they come in the structure. The real crystal's pattern can be another.", "It isn't an altermagnet, since an inversion takes one spin's atoms to the other's, which makes the two spins' bands the same at every k-point. None of the orders that were searched is one."]}}